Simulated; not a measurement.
{"property": "adsorption energy", "adsorbate": "F", "adsorbate_name": "fluorine atom", "adsorbate_formula": "F", "surface": "Cu(100), with half a layer of Cl in fourfold hollows (c(2×2))", "series": ["Adsorption of single atoms on Cu(100), with half a layer of Cl in fourfold hollows (c(2×2)), changing the element", "Adsorption of the radicals CH3, NH2, OH and F on Cu(100), with half a layer of Cl in fourfold hollows (c(2×2)), changing the element"], "definition": "The energy of the slab with one adsorbate, less those of the relaxed clean slab and the free adsorbate, so that a negative one means binding. It has no zero-point, thermal or spin–orbit term.", "method": "Plane-wave PAW DFT, with a dipole correction and Gaussian smearing of 0.2 eV, extrapolated to none. r²SCAN+rVV10 relaxed the slabs at a cutoff of 570 eV with a shifted 2×2 mesh, and their energies are single points with a shifted 4×4 mesh. rev-vdW-DF2, vdW-DF2 and RPBE each relaxed the lowest structure and its references again, with no search of its own (so a looser form may be lower in it) and with the slab scaled to its own lattice, at 510 eV (570 for vdW-DF2). The free adsorbate is in a box, at Γ with 0.01 eV of smearing. The DFT code's cutoffs are the middle of a smooth edge, and its single points have its search for lower electronic states. The slab's runs have no spin, and that with the adsorbate was tested for a magnetic state.", "slab": "The slab was cut from the bulk crystal, with 4 atomic layers. The lowest 2 are held at the bulk's places. Its cell has 64 Cu and 8 Cl, and one adsorbate on one side, which is 0.99 per nm².", "search": "The learned potential PET-MAD with D3 and another learned potential proposed poses from 128 starts and 8 further moves. DFT took a few steps in 3 trials, and went on to relax 2. The search didn't look for reactions with the surface or for sites beneath it, which may lie lower. Starts were put in contact, so a barrier may lie between the gas and a structure here.", "known_errors": "This sort of face wasn't checked against measurements. On others r²SCAN+rVV10 mostly bound small adsorbates too strongly, with mean errors of 23% for atoms, radicals and CO on bare metals, 31% for other molecules there and 41% on bare conducting compounds. Against the RPA on its own structures, on Cu, Ru, Mo and TiN, r²SCAN+rVV10 bound molecules more strongly by 0.42 eV on average (44%, in 38 cases), and atoms and radicals by 0.45 eV (12%, in 17). rev-vdW-DF2 did so by 21% and 13%. In 70 random cases, two searches that were at least as thorough as this one differed by over 0.05 eV in five (by up to 1.2 eV, or about 50%), and in a sixth only one of them found a minimum with the molecule whole. So a lower structure is missed in a few per cent or more. In 25 cases, 1.3 to 2 times the area moved the energy by 0.02 eV on average (1%), and 0.19 at most. On ten metallic faces two more held layers moved CO's and O's energies by 0.06 eV on average (2%), and by 0.13 at most.", "adsorption_energy_eV": {"r²SCAN+rVV10": -3.18, "rev-vdW-DF2": -3.27, "vdW-DF2": -3.23, "RPBE": -2.73}, "the_same_from_half_of_F2_eV": {"r²SCAN+rVV10": -2.32, "rev-vdW-DF2": -2.09, "vdW-DF2": -2.32, "RPBE": -1.75}, "in_r²SCAN+rVV10": {"geometry": {"about": "A bond here is a distance within 0.4 Å of the sum of two covalent radii, or 0.3 Å with H.", "binding": "It is bonded to 4 Cu of the surface.", "bonds_to_the_surface": {"adsorbate F to surface Cu (which had 2 Cl among its neighbours)": {"ang": [2.1, 2.1, 2.1, 2.1], "bond_index_ICOBI": [0.09, 0.09, 0.09, 0.09]}}, "height_of_its_lowest_F_over_the_outermost_Cl_ang": -0.67, "largest_move_in_the_slab_but_for_H_ang": {"Cl": 0.27}, "shortest_distance_to_its_periodic_images_ang": 10.07}, "parts_of_the_energy_eV": {"straining_the_slab": 0.5, "joining_the_two_in_those_shapes": -3.68}, "rVV10's_term_within_the_whole_eV": -0.13, "bader_charges_e": {"net_on_the_adsorbate's_atoms": -0.73, "at_its_closest_bonds_before_and_after": {"surface Cu (which had 2 Cl among its neighbours)": [0.26, 0.36]}}, "work_function_clean_and_covered_eV": [5.36, 5.61], "d_band_centre_of_the_clean_site_from_the_fermi_level_eV": {"Cu": -2.6}, "moments_muB": {"free_adsorbate": 1.0, "clean_slab": 0.0, "slab_with_the_adsorbate": 0.0, "of_which_on_the_adsorbate_by_hirshfeld": 0.0}, "vibrations": {"about": "Harmonic and unscaled. The slab is fixed but for atoms bonded to the adsorbate (unless 6.5 or more times as heavy as their partner), so some modes are partly the slab's. The zero-point change is with all of it fixed. The adsorbed list has only modes with over 12% of their kinetic energy on the adsorbate. Modes against the surface are rough, and those under 100 cm⁻¹ aren't listed.", "adsorbed_per_cm": [325], "change_of_zero_point_energy_on_adsorption_eV": 0.05}, "structure": {"about": "In Å, from the slab's nearest atom, with z along the outward normal.", "cell_ang": [[10.07, 0.0, 0.0], [0.0, 10.07, 0.0], [0.0, 0.0, 24.0]], "adsorbate": ["F -1.32 -1.32 0.96"], "nearest_atoms_of_the_slab": ["Cu 0.00 0.00 0.00", "Cu -2.63 0.00 0.00", "Cu 0.00 -2.63 0.00", "Cu -2.63 -2.63 0.00", "Cu -1.32 -1.32 -1.85", "Cl -1.32 1.47 1.66", "Cl -4.10 -1.32 1.66", "Cl 1.47 -1.32 1.66", "Cl -1.32 -4.10 1.66", "Cu -1.32 1.19 -1.81", "Cu 1.19 -1.32 -1.81", "Cu -3.83 -1.32 -1.81", "Cu -1.32 -3.83 -1.81"]}}, "as_the_other_functionals_relaxed_it": {"rev-vdW-DF2": {"lattice_longer_by_percent": 1.3, "bond_from_its_F_to_Cu_ang": 2.13}, "vdW-DF2": {"lattice_longer_by_percent": 5.4, "bond_from_its_F_to_Cu_ang": 2.18}, "RPBE": {"lattice_longer_by_percent": 3.2, "bond_from_its_F_to_Cu_ang": 2.17}}, "orbital_levels_from_the_vacuum_eV": {"about": "An empty level within 1.2 eV of the vacuum is left out.", "r²SCAN+rVV10": {"free_adsorbate": {"highest_filled": -10.74, "lowest_empty": -8.07}}}, "runs_below": "They are those on the slab with its adsorbate, and any that ran out of memory. The references' had like inputs, and are left out with their warnings. The first steps were stopped after six on purpose, which the DFT code can call a failure.", "run_times": ["relaxations with a learned potential, and not DFT (73 atoms): 9 s on one shared H100.", "search for poses with the learned potential PET-MAD-S 1.6.0 and D3 (73 atoms): 654 s on 16 vCPUs (AMD EPYC).", "r²SCAN+rVV10 first steps from several poses in the DFT code (73 atoms): 566 s on 8 vCPUs (Intel Xeon).", "r²SCAN+rVV10 relaxation (73 atoms): 310 s on 8 vCPUs (AMD EPYC).", "r²SCAN+rVV10 forces at displaced structures, for vibrations, in the DFT code (73 atoms): 2,246 s on 8 vCPUs (AMD EPYC).", "r²SCAN+rVV10 single point (73 atoms): 1,251 s on 32 vCPUs (Intel Xeon).", "rev-vdW-DF2 relaxation (73 atoms): 94 s on 8 vCPUs (AMD EPYC).", "rev-vdW-DF2 single point (73 atoms): 101 s on 16 vCPUs (AMD EPYC).", "vdW-DF2 relaxation (73 atoms): 165 s on 8 vCPUs (AMD EPYC).", "vdW-DF2 single point (73 atoms): 129 s on 16 vCPUs (AMD EPYC).", "RPBE relaxation (73 atoms): 95 s on 8 vCPUs (AMD EPYC).", "RPBE single point (73 atoms): 88 s on 16 vCPUs (AMD EPYC)."]}